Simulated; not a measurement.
{"formula": "K2OsF6", "space_group": "P-3m1", "property": "band gap and magnetic moments under pressure", "method": {"name": "r²SCAN, from cells of slightly less and more volume with the shape and atoms relaxed, at 0 K", "program": "dft", "known_error": "In our tests of r²SCAN on nine mostly stiff crystals without moments, the gap's dE/d ln V was on average 1.0 eV from the measured one and its dE/dP 7 meV per GPa, though a soft crystal's error per GPa can be many times that, and those tests say nothing of a magnet's slopes."}, "notes": ["The values leave out spin–orbit coupling.", "The remaining notes are on the crystal's structure and ground state.", "With spin–orbit coupling a gap in r²SCAN is usually too narrow, so it needn't be nearer the real one than the gap without.", "The magnetic orders were compared without spin–orbit coupling, which is strong on Os, and can change which is lowest.", "r²SCAN can choose the wrong magnetic order, or give one to a crystal that really has none."], "caution": "Some of these results are doubtful; see the notes after them.", "values": {"gap_slope_with_pressure_meV_per_GPa": null, "gap_slope_with_log_volume_eV": null, "least_direct_gap_slope_with_log_volume_eV": null, "log_moment_slope_with_log_volume": null, "hydrostatic_bulk_modulus_GPa": null}, "structure": {"cell": {"a": 5.873, "c": 4.439}, "sites": [["K", "2d", "1/3", "2/3", 0.2891], ["Os", "1a", 0, 0, 0], ["F", "6i", 0.1652, 0.8348, 0.7767]], "relaxed_in": "r²SCAN", "starting_structure": "a calculated one, made by putting other elements into a structure from the Materials Project or the Crystallography Open Database and relaxing it with the learned potential PET-OMat"}, "ground_state": {"method": "r²SCAN", "program": "dft", "energy_above_hull_meV_per_atom": 0, "band_gap_eV": 0.74, "band_gap_with_spin_orbit_eV": 0.34, "magnetic_order": "antiferromagnetic", "kind_of_order_is_decided_in_this_method": false}, "notes_on_the_results": {"notes": ["Under pressure the cell has a strain that costs next to nothing, so no slope is given.", "Its elastic constants didn't settle whether the structure is mechanically stable, and these results are for it with its symmetry kept.", "The remaining notes are on the crystal's structure and ground state.", "Learned potentials relaxed some other structures of this formula and put them higher, and DFT didn't calculate them, so one may still be lower.", "The magnetic order is undecided, since the lowest states are too close to rank with confidence.", "The gap depends on the order: in r²SCAN and on the same k-points, another state, with a net moment of 2.0 μB per formula unit, has a gap that is 0.08 eV narrower.", "Without a U, the gap in r²SCAN of a compound with moments on an open d shell can be several times too narrow.", "By the formula's charges, its Os has four 5d electrons, and in an octahedron spin–orbit coupling usually leaves such an ion with no moment (J = 0). So the real crystal may well have no moments on Os, and no order of them. In our tests K₂OsBr₆ and Ba₂YIrO₆ kept their moments even with the coupling, though both are really non-magnetic (Warzanowski et al., doi:10.1103/PhysRevB.108.125120, 2023; and Hammerath et al., arXiv:1707.06027, 2017)."]}, "run_times": {"this_property": ["r²SCAN relaxation in a fixed cell, 5 runs (18 atoms, 180 k-points, spin-polarised): from 44 s (6 steps) to 97 s (9 steps) on 16 vCPUs (Intel Xeon), summing to 5.7 min."]}}